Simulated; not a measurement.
{"formula": "Sr(SCN)2", "space_group": "C2/c", "property": "electric field gradients and quadrupole couplings", "method": {"name": "r²SCAN", "program": "dft", "known_error": "In our tests on 74 crystals, 83 quadrupole couplings of various elements lay typically 10% from the measured ones, and within 25% four times in five, though small ones can be far off."}, "notes": ["The gradients are for atoms at rest. Vzz is the tensor's principal value of largest size. A coupling is the size of eQVzz/h, for the isotope's tabulated quadrupole moment Q (Stone, IAEA, INDC(NDS)-0833, 2021).", "The remaining notes are on the crystal's structure and ground state.", "The gap in r²SCAN is typically 20 to 30% too narrow, by our tests."], "caution": "Some of these results are doubtful; see the notes after them.", "structure": {"cell": {"a": 10.012, "b": 6.613, "c": 8.127, "beta": 90.42}, "sites": [["Sr", "4e", 0, 0.095, 0.25], ["C", "8f", 0.1182, 0.3594, 0.8957], ["N", "8f", 0.0592, 0.2187, 0.9467], ["S", "8f", 0.2012, 0.4502, 0.3228]], "relaxed_in": "r²SCAN", "starting_structure": "a measured one from the Crystallography Open Database"}, "values": {"sites": {"Sr": {"Vzz_1e21_V_per_m2": 5.34, "asymmetry": 0.89, "isotope": "87Sr", "quadrupole_coupling_size_MHz": 39.4, "highest_NQR_line_MHz": 6.12}, "C": {"Vzz_1e21_V_per_m2": -3.64, "asymmetry": 0.18}, "N": {"Vzz_1e21_V_per_m2": -3.73, "asymmetry": 0.38, "Vzz_axis": "towards a neighbouring C", "isotope": "14N", "quadrupole_coupling_size_MHz": 1.84, "highest_NQR_line_MHz": 1.56}, "S": {"Vzz_1e21_V_per_m2": 21.3, "asymmetry": 0.09, "isotope": "33S", "quadrupole_coupling_size_MHz": 35.7, "highest_NQR_line_MHz": 17.9}}}, "ground_state": {"method": "r²SCAN", "program": "dft", "energy_above_hull_meV_per_atom": 144, "magnetic_order": "none"}, "notes_on_the_results": {"notes": ["By Löwdin's projections, N's p orbital along the axis of Vzz holds 1.41 electrons, and the two across it 1.25 each on average. These counts move charge from anions to cations, so they compare only between sites with like neighbours, and to about 0.03 electron. In our tests an imbalance of under 0.2 electron followed the gradient poorly.", "Where the asymmetry is near 1, Vzz's sign and axis say little."]}, "run_times": {"this_property": ["r²SCAN single point with electric field gradients (14 atoms, 144 k-points): 15 s on 4 vCPUs (AMD EPYC).", "r²SCAN single point (14 atoms, 144 k-points): 17 s on 4 vCPUs (AMD EPYC).", "Together these used 2.1 vCPU-minutes."]}}